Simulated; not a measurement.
{"formula": "Sr2FeO3Cl", "space_group": "P4/nmm", "property": "phonon spectrum", "method": {"name": "harmonic phonons by finite displacements in r²SCAN+U", "program": "The DFT code for the forces and phonopy 4.13 for the interpolation, with our own scripts for the force constants and sums", "known_error": "In our tests of r²SCAN on magnetic insulators, mostly with a U, the highest optical frequency at Γ, without any longitudinal shift, was typically 1% from the measured one and at worst 35% (17 crystals), and the entropy, which lacks the spins' part, up to 22% too low (4)."}, "notes": ["The force constants are from frozen waves at 6 distinct wavevectors, on a superlattice that is at least 7 Å across.", "Its magnetic state has less symmetry than its space group, as has any distortion that comes with it, which can split modes, and where it makes two kinds of one named point, the softer is listed.", "The LO–TO splitting is from Born charges and ε∞ found by perturbation theory with PBEsol+U, on the crystal as relaxed in PBEsol+U, with a U of 3.5 eV on Fe, so the longitudinal modes and the highest frequency are less sure than the rest.", "The optical frequencies at Γ are without the shift of the longitudinal modes.", "On a superlattice under 10 Å across the displacements may be off by 5% or more, since it has few of the long waves on which they rest.", "The sums over the modes are given whether or not the crystal survives to each temperature, and leave out anharmonicity, thermal expansion and the spins' part.", "An instability between the calculated wavevectors could be missed, as could a weak one to a uniform strain.", "The Debye temperature is that of a Debye spectrum with the same mean frequency, and can lie far from the usual one, which rests on the sound waves.", "The dispersion's lines are in the reciprocal axes of the conventional cell, and run from Γ up to the wave that doubles the primitive cell. A point with * is interpolated, which is least sure for the lowest branches, and can make a real mode imaginary. At ζ = 0 the longitudinal modes have their shift for that direction. On a superlattice under 10 Å across, a low mode with * can be off by half or more, as one was in our test of HfVGe. The moments make some equivalent directions unlike. Each line is only one of those, and its indices don't say which.", "The remaining notes are on the crystal's structure and ground state.", "In our tests on oxides, the gap in r²SCAN with a U missed measured ones by 0.5 eV on average, and was about as often too wide as too narrow.", "r²SCAN+U can choose the wrong magnetic order, or give one to a crystal that really has none."], "structure": {"origin_choice": 2, "cell": {"a": 3.931, "c": 14.375}, "sites": [["Sr", "2c", 0.25, 0.25, 0.0958], ["Sr", "2c", 0.25, 0.25, 0.343], ["Fe", "2c", 0.25, 0.25, 0.7937], ["O", "2c", 0.25, 0.25, 0.9256], ["O", "4f", 0.75, 0.25, 0.2297], ["Cl", "2c", 0.25, 0.25, 0.5764]], "relaxed_in": "r²SCAN+U (U = 2.5 eV on Fe)", "starting_structure": "a measured one from the Crystallography Open Database"}, "values": {"has_imaginary_modes": false, "highest_frequency_cm-1": 685, "optical_frequencies_at_gamma_cm-1": [57, 57, 88, 88, 99, 102, 103, 121, 147, 147, 161, 161, 174, 174, 179, 184, 187, 192, 192, 217, 221, 223, 223, 245, 245, 262, 263, 303, 303, 303, 303, 411, 457, 529, 529, 529, 529, 636, 641], "highest_longitudinal_frequency_at_gamma_cm-1": 680, "frequencies_at_zone_boundary_cm-1": {"Z": [29, 29, 35, 42, 42, 81, 96, 96, 98, 98, 151, 151, 152, 154, 154, 178, 178, 180, 184, 190, 190, 209, 223, 223, 225, 230, 245, 245, 262, 263, 303, 303, 303, 303, 457, 460, 529, 529, 529, 529, 641, 685], "X": [99, 99, 102, 102, 112, 112, 121, 121, 126, 126, 141, 141, 160, 160, 174, 174, 174, 174, 185, 185, 213, 213, 221, 221, 248, 248, 294, 294, 337, 337, 355, 355, 361, 361, 432, 432, 503, 503, 541, 541, 630, 630], "R": [99, 99, 99, 99, 115, 115, 124, 124, 126, 126, 139, 139, 160, 160, 170, 170, 174, 174, 193, 193, 209, 209, 221, 221, 248, 248, 294, 294, 338, 338, 355, 355, 361, 361, 432, 432, 503, 503, 541, 541, 631, 631], "M": [100, 100, 111, 111, 117, 117, 126, 126, 135, 135, 140, 140, 150, 150, 154, 154, 183, 183, 186, 186, 190, 190, 215, 216, 240, 240, 318, 318, 323, 323, 344, 344, 354, 354, 374, 374, 476, 476, 553, 553, 669, 669], "A": [100, 100, 110, 110, 119, 119, 128, 128, 128, 128, 147, 147, 148, 148, 156, 156, 173, 173, 183, 183, 205, 205, 210, 210, 241, 241, 318, 318, 323, 323, 344, 344, 354, 354, 374, 374, 476, 476, 553, 553, 669, 669]}, "dispersion_cm-1": {"(ζ, 0, 0)": {"ζ = 0": [0, 0, 0, 57, 57, 88, 93, 99, 103, 103, 121, 147, 154, 161, 161, 174, 179, 184, 187, 192, 192, 194, 217, 221, 223, 225, 245, 245, 262, 263, 303, 303, 303, 411, 411, 457, 529, 529, 529, 593, 636, 641], "ζ = 1/4*": [65, 76, 76, 93, 96, 99, 106, 110, 116, 124, 141, 142, 153, 159, 163, 168, 169, 181, 191, 195, 198, 205, 208, 225, 235, 249, 257, 257, 297, 302, 325, 325, 387, 395, 407, 425, 518, 518, 532, 575, 632, 641], "ζ = 1/2": [99, 99, 102, 102, 112, 112, 121, 121, 126, 126, 141, 141, 160, 160, 174, 174, 174, 174, 185, 185, 213, 213, 221, 221, 248, 248, 294, 294, 337, 337, 355, 355, 361, 361, 432, 432, 503, 503, 541, 541, 630, 630]}, "(ζ, ζ, 0)": {"ζ = 0": [0, 0, 0, 57, 57, 88, 93, 99, 103, 103, 121, 147, 154, 161, 161, 174, 179, 184, 187, 192, 192, 194, 217, 221, 223, 225, 245, 245, 262, 263, 303, 303, 303, 411, 411, 457, 529, 529, 529, 593, 636, 641], "ζ = 1/4*": [82, 87, 89, 103, 106, 109, 117, 117, 122, 131, 137, 143, 147, 154, 166, 177, 177, 183, 188, 200, 205, 209, 222, 227, 240, 243, 286, 295, 300, 302, 305, 317, 370, 384, 439, 451, 460, 461, 550, 574, 650, 656], "ζ = 1/2": [100, 100, 111, 111, 117, 117, 126, 126, 135, 135, 140, 140, 150, 150, 154, 154, 183, 183, 186, 186, 190, 190, 215, 216, 240, 240, 318, 318, 323, 323, 344, 344, 354, 354, 374, 374, 476, 476, 553, 553, 669, 669]}, "(0, 0, ζ)": {"ζ = 0": [0, 0, 0, 57, 57, 88, 88, 99, 103, 103, 138, 147, 147, 161, 161, 174, 174, 184, 187, 192, 192, 210, 221, 223, 223, 231, 245, 245, 262, 263, 303, 303, 303, 303, 455, 457, 529, 529, 529, 529, 641, 680], "ζ = 1/4*": [17, 17, 23, 51, 51, 90, 91, 91, 101, 101, 145, 148, 148, 158, 158, 176, 176, 183, 184, 191, 191, 209, 223, 223, 223, 231, 245, 245, 262, 263, 303, 303, 303, 303, 456, 458, 529, 529, 529, 529, 641, 683], "ζ = 1/2": [29, 29, 35, 42, 42, 81, 96, 96, 98, 98, 151, 151, 152, 154, 154, 178, 178, 180, 184, 190, 190, 209, 223, 223, 225, 230, 245, 245, 262, 263, 303, 303, 303, 303, 457, 460, 529, 529, 529, 529, 641, 685]}}, "density_of_states": {"bin_width_cm-1": 40, "percent_of_modes": [0, 2, 16, 15, 15, 11, 6, 6, 7, 3, 3, 4, 2, 4, 1, 1, 3, 0]}, "mean_frequency_cm-1": 259, "mean_frequency_by_element_cm-1": {"Sr": 137, "Fe": 266, "O": 369, "Cl": 164}, "debye_temperature_of_the_mean_frequency_K": 496, "widest_gap_cm-1": 32, "branch_groups": [{"branches": 40, "range_cm-1": [0, 595], "kinetic_energy_percent": {"O": 40, "Sr": 30, "Cl": 15, "Fe": 15}}, {"branches": 2, "range_cm-1": [627, 685], "kinetic_energy_percent": {"O": 95}}], "zero_point_energy_meV_per_atom": 48.1, "vibrational_free_energy_meV_per_atom": {"50 K": 48, "100 K": 46, "200 K": 33, "298 K": 10, "600 K": -98, "1000 K": -298}, "vibrational_entropy_J_per_K_mol_atoms": {"50 K": 1.8, "100 K": 7.2, "200 K": 17.7, "298 K": 25.7, "600 K": 41.7, "1000 K": 54.1}, "isochoric_heat_capacity_J_per_K_mol_atoms": {"50 K": 4.4, "100 K": 11.5, "200 K": 18.6, "298 K": 21.4, "600 K": 23.9, "1000 K": 24.6}, "isochoric_specific_heat_at_298_K_J_per_g_K": 0.476, "mean_on_site_force_constant_N_per_m": {"Sr": 113, "Fe": 278, "O": 151, "Cl": 60}, "rms_displacement_along_one_axis_at_298_K_Å": {"Sr": 0.082, "Fe": 0.068, "O": 0.092, "Cl": 0.1}, "rms_displacement_along_one_axis_at_0_K_Å": {"Sr": 0.04, "Fe": 0.038, "O": 0.06, "Cl": 0.056}, "rms_displacement_by_axis_at_298_K_Å": {"Sr": {"c": 0.082, "perpendicular to c": 0.083}, "Fe": {"c": 0.076, "perpendicular to c": 0.064}, "O": {"c": 0.094, "perpendicular to c": 0.091}, "Cl": {"c": 0.107, "perpendicular to c": 0.097}}}, "ground_state": {"method": "r²SCAN+U", "program": "dft", "energy_above_hull_meV_per_atom": 0, "magnetic_order": "antiferromagnetic"}, "notes_on_the_results": {"notes": ["The zone's boundary is listed only where a wave doubles the cell. The softest mode there has 60% of its kinetic energy on Sr, 20% on Fe and 16% on O, and moves the atoms mostly perpendicular to c. Sr moves furthest.", "The forces are those of its calculated antiferromagnetic order at 0 K."]}, "run_times": {"this_property": ["r²SCAN+U single point, 58 runs (spin-polarised): from 18 s (28 atoms, 60 k-points) to 64 s (56 atoms, 30 k-points) on 16 vCPUs, summing to 41 min.", "PBEsol+U single point (28 atoms, 18 k-points, spin-polarised): 13 s on 4 vCPUs (AMD EPYC).", "PBEsol+U single point (28 atoms, 100 k-points, spin-polarised): 14 s on 16 vCPUs (AMD EPYC).", "PBEsol+U relaxation (28 atoms, 18 k-points, spin-polarised, 6 steps): 14 s on 16 vCPUs (AMD EPYC).", "PBEsol+U single point with band energies, 2 runs (28 atoms, 100 k-points, spin-polarised): 21 s (bands at 12 k-points) and 39 s (bands at 39 k-points) on 16 vCPUs (AMD EPYC).", "PBEsol+U DFPT permittivity and Born charges with their ground state (28 atoms, 32 k-points, further k-points of its own for the field's response, spin-polarised): 60 s on 16 vCPUs (AMD EPYC).", "phonopy, phonon spectrum and thermal properties from given force constants (14 atoms): 3 s on 4 vCPUs (AMD EPYC).", "phonopy, phonon density of states from given force constants (14 atoms): 2 s on 4 vCPUs (AMD EPYC).", "phonopy, phonon dispersion from given force constants (14 atoms): 2 s on 4 vCPUs (AMD EPYC).", "Together these used 12 vCPU-hours."]}}